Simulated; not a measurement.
{"formula": "Sr2InMoO6", "space_group": "I4/mmm", "property": "electric field gradients and quadrupole couplings", "method": {"name": "r²SCAN+U (U = 2.7 eV on Mo)", "program": "dft", "known_error": "In our tests on 74 crystals, none a known magnet or with a U, 83 quadrupole couplings lay typically 10% from the measured ones, but small ones can be far off, and in four salts with nearly degenerate d orbitals Fe's Mössbauer splittings were mostly 1.6 to 3 times too large."}, "notes": ["The gradients are for atoms at rest. Vzz is the tensor's principal value of largest size. A coupling is the size of eQVzz/h, for the isotope's tabulated quadrupole moment Q (Stone, IAEA, INDC(NDS)-0833, 2021). A site's number counts its element's sites in the structure's order.", "Spin–orbit coupling is left out, which can move the gradients at and beside In. In our tests it moved some heavy elements' by next to nothing, and Bi's in Bi₂Se₃ by over half.", "The gradients are those of the magnetic state, whose order, uneven filling of the orbitals or slight distortion can give a site a gradient or an asymmetry that the structure's symmetry forbids. Where it makes a site's atoms differ, the largest is given. An NQR line leaves out the hyperfine field of that order, which would split it.", "The remaining notes are on the crystal's structure and ground state.", "The gap in r²SCAN+U may be too narrow, but a U on Mo or W can also open a gap in a crystal that is really a metal.", "r²SCAN+U can choose the wrong magnetic order, or give one to a crystal that really has none.", "A U can give moments to a compound with one d electron that really has none, as it does the metal SrVO₃, and VO₂, whose ions really pair."], "caution": "The crystal's structure or ground state is in some doubt; see the notes after the results.", "structure": {"cell": {"a": 5.798, "c": 8.01}, "sites": [["Sr", "4d", 0, 0.5, 0.25], ["In", "2a", 0, 0, 0], ["Mo", "2b", 0, 0, 0.5], ["O", "4e", 0, 0, 0.2642], ["O", "8h", 0.2572, 0.2572, 0]], "relaxed_in": "r²SCAN+U (U = 2.7 eV on Mo)", "starting_structure": "a calculated one from the Alexandria database"}, "values": {"sites": {"Sr": {"Vzz_1e21_V_per_m2": -1.98, "asymmetry": 0.0, "isotope": "87Sr", "quadrupole_coupling_size_MHz": 14.6, "highest_NQR_line_MHz": 2.43}, "In": {"Vzz_1e21_V_per_m2": 3.05, "asymmetry": 0.0, "Vzz_axis": "along c (towards a neighbouring O)", "isotope": "115In", "quadrupole_coupling_size_MHz": 57.0, "highest_NQR_line_MHz": 9.5}, "Mo": {"Vzz_1e21_V_per_m2": 6.68, "asymmetry": 0.0, "isotope": "95Mo", "quadrupole_coupling_size_MHz": 3.55, "highest_NQR_line_MHz": 1.07}, "O1": {"Vzz_1e21_V_per_m2": 2.1, "asymmetry": 0.0, "isotope": "17O", "quadrupole_coupling_size_MHz": 1.3, "highest_NQR_line_MHz": 0.391}, "O2": {"Vzz_1e21_V_per_m2": 5.11, "asymmetry": 0.64, "isotope": "17O", "quadrupole_coupling_size_MHz": 3.16, "highest_NQR_line_MHz": 0.888}}}, "ground_state": {"method": "r²SCAN+U", "program": "dft", "energy_above_hull_meV_per_atom": 48, "magnetic_order": "antiferromagnetic"}, "notes_on_the_results": {"notes": ["By Löwdin's projections, In's p orbital along the axis of Vzz holds 0.42 electrons, and the two across it 0.43 each on average. These counts move charge from anions to cations, so they compare only between sites with like neighbours, and to about 0.03 electron. In our tests an imbalance of under 0.2 electron followed the gradient poorly.", "The remaining notes are on the crystal's structure and ground state.", "The electrons with a U may settle in several states, and this is the lowest that a search found in this cell."]}, "run_times": {"this_property": ["r²SCAN+U single point with electric field gradients (20 atoms, 192 k-points, spin-polarised): 16 s on 16 vCPUs (AMD EPYC).", "r²SCAN+U single point (20 atoms, 192 k-points, spin-polarised): 19 s on 16 vCPUs (AMD EPYC).", "Together these used 9.3 vCPU-minutes."]}}